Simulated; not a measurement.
{"formula": "Al2GeO4F2", "space_group": "Pnma", "property": "point defect", "of": {"defect": "Cl on O's site", "site": ["O", "4c", 0.0345, 0.25, 0.2786]}, "method": {"name": "HSE06 supercell at one k-point, with the atoms held where r²SCAN left them after a search in PBEsol, and corrected for its size", "program": "VASP 6.6.1, with our DFT code for the band gap and the permittivities, and pydefect 0.10.1 for the correction"}, "notes": ["Only the nearest neighbours are listed, so longer bonds may be left out.", "The remaining notes are on the crystal's structure and ground state.", "The gap in r²SCAN is typically 20 to 30% too narrow, by our tests."], "caution": "Some of these results are doubtful; see the notes after them.", "structure": {"cell": {"a": 8.988, "b": 8.529, "c": 4.758}, "sites": [["Al", "8d", 0.131, 0.082, 0.093], ["Ge", "4c", 0.4399, 0.25, 0.9003], ["O", "4c", 0.0345, 0.25, 0.2786], ["O", "4c", 0.2462, 0.25, 0.9563], ["O", "8d", 0.0088, 0.5838, 0.2063], ["F", "8d", 0.249, 0.5534, 0.8959]], "relaxed_in": "r²SCAN", "starting_structure": "a measured one from the Crystallography Open Database"}, "values": {"host_band_gap_eV": 6.47, "stable_charges": [1, 0, -1], "transition_levels": [{"charges": "+1/0", "above_valence_band_eV": 4.7, "below_conduction_band_eV": 1.76}, {"charges": "0/-1", "above_valence_band_eV": 5.08, "below_conduction_band_eV": 1.39}]}, "ground_state": {"method": "r²SCAN", "program": "our DFT code", "energy_above_hull_meV_per_atom": 0, "magnetic_order": "none"}, "notes_on_the_results": {"notes": ["Charges from +1 to −1 were calculated, in a supercell of 72 atoms whose images lie 9.5 Å apart. There, at one mean-value k-point, away from Γ, VASP relaxed 14 defect structures with PBEsol, and then, with r²SCAN, the best at each charge that the defect held. A relaxation stops, often at its first step in the second functional, once it is predicted to gain under 4 meV more in the first or 8 meV in the second, and that gain is counted. One that runs out of steps may have up to 50 meV left. The size correction (after Kumagai and Oba) uses a static permittivity of 6.6 to 7.0 by axis. Of three sites it is on the one that is lowest at a charge of +1, by 0.13 and 0.20 eV in PBEsol. Its other charges were started only there, and on another site its levels may differ.", "VASP then ran HSE06 on three of the defect's structures and on the perfect cell, with the atoms held. Those are the states that were stable in r²SCAN or might become so, and the hybrid hasn't tested any other charge. The valence-band top is the perfect cell's highest level, moved by r²SCAN's step from its k-point to the true top, and the gap of 6.5 eV is HSE06's by our DFT code.", "As the Fermi level rises through the gap, the defect's charge goes from +1 to 0, then −1. (+1/0) lies 4.70 eV above the valence-band top and 1.76 eV below the conduction-band bottom. (0/−1) lies 5.08 eV above the valence-band top and 1.39 eV below the conduction-band bottom.", "Counting from the valence-band top, the study from r²SCAN's energies, in the same gap, has (+1/0) at 4.63 eV; (0/−1) at 5.13 eV.", "At a charge of +1, it has 1 Ge at 2.17 Å and 2 Al at 2.32 Å, where O had 1 Ge at 1.75 Å and 2 Al at 1.89 Å, and lies 0.5 Å off the site. At a charge of 0, with one unpaired electron and 51% of the atoms' spin on one Ge, it has 2 Al at 2.20 Å, where O had 1 Ge at 1.75 Å and 2 Al at 1.89 Å (of which 1 Ge is now 2.83 Å away), and lies 0.3 Å off the site, and one Ge atom has moved 1.3 Å away from the defect's site. At a charge of −1, it has 2 Al at 2.19 Å, where O had 1 Ge at 1.75 Å and 2 Al at 1.89 Å (of which 1 Ge is now 3.07 Å away), and lies 0.3 Å off the site, and one Ge atom has moved 1.6 Å away from the defect's site.", "HSE06 often makes so wide a gap too narrow, by a few tenths of an eV or, in the widest, by over 2 eV, so levels may lie further from one edge or both than is given, and one just inside the true gap may be missed."], "on_the_method": {"known_error": "Twenty donors' levels were 0.13 eV from measured ones on average, but the eight deeper than 0.1 eV were 0.3 off and the worst 1.2."}}, "run_times": {"this_property": ["Our DFT code, r²SCAN single point (36 atoms, 24 k-points): 13 s on 4 vCPUs (AMD EPYC).", "Our DFT code, HSE06 single point (36 atoms, 16 k-points): 64 s on 16 vCPUs (AMD EPYC).", "Our DFT code, r²SCAN single point with band energies (36 atoms, 54 k-points, bands at 4 k-points): 11 s on 16 vCPUs (AMD EPYC).", "Our DFT code, r²SCAN DFPT Γ-point phonons, permittivity and Born charges with their ground state (36 atoms, 24 k-points, further k-points of its own for the field's response): 81 s on 16 vCPUs (AMD EPYC).", "pydefect, finite-size charge corrections, 15 runs: 2 s each on 4 vCPUs (AMD EPYC), summing to 30 s.", "Its runs, timed or not, include those on the perfect crystal, and the semilocal search for the defect's structures."]}}